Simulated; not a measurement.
{"film": "amorphous In–Zn oxide (In:Zn = 1:3)", "defect": "one added H", "method": "Plane-wave PAW DFT in VASP 6.6.1, with the potentials In_d, Ga_d_GW, Zn, O and H, at 450 eV, in a periodic amorphous cell of about 72 metal atoms, made self-consistent at the one k-point (¼, ¼, ¼). Each run begins with a rough one in PBEsol, which in a charged cell gives a BRMIX warning, as it starts from neutral atoms. Every run is a single point at a structure that r²SCAN relaxed in our DFT code, in a cell that a learned potential had quenched. A defect's structure is a minimum from a search about one site. It needn't be the lowest there, nor its charge the stable one. The cell has one defect for about 100 O, and a uniform background cancels any charge. Its O are matched to the perfect film's by the least movement, which also names any vacant site, and a distance from the defect is from the nearest of that site and its H. r²SCAN and LAK are meta-GGAs, and HSE06 is a screened hybrid. A quadrupole coupling, as NMR sees it, is C_Q = eQV_zz/h, where V_zz is the largest principal value in size of the electric field gradient at the nucleus, with the atoms at rest and no spin. η is that tensor's asymmetry, from 0 to 1, and near 1 the sign of C_Q means little. Q is 2.85783 for ²H, −25.58 for ¹⁷O, 772 for ¹¹⁵In, 107 for ⁷¹Ga and 122 for ⁶⁷Zn, in mb (Pyykkö, Mol. Phys. 116, 1328, 2018), the last good to 8%. The cores are frozen, so their polarisation is left out. The atoms described are any H, any hydroxyl's O, the nearest metal to any H on metal and, where electrons are trapped, the nearby metal or pair of metals whose spheres gain most s electrons in r²SCAN. Beside an H, those must also match the metals that hold the electrons in our DFT code. If that leaves no O or no metal, the most changed one is added, which is that within 4 Å whose 1s level the defect moves most, up or down. In, Ga and Zn count as bonded to O within 2.65, 2.35 and 2.5 Å, and to H within 2.45, 2.2 and 2.25, and H to O within 1.3.", "film's_making": "The film is modelled by 7 cubic, periodic and stoichiometric cells of 153 atoms, with no surface and no hydrogen of their own. A learned potential cooled each from a melt, at 30 K/ps from 1,900 to 700 K, at no pressure. Most compositions were cooled more slowly, but those like this one then tend to crystallise. 3 more of this film's cells were dropped for beginning to crystallise. r²SCAN relaxed the cells to zero pressure, though a cube keeps a shear stress of about 1 GPa, and aged them: it put a vacancy (neutral, and +2) or a proton at each O, or a hydride beside each metal atom, relaxed, undid that and relaxed again, and kept any form that was over 0.04 eV lower with no O–O or metal–metal bond. A wider search can still find lower ones. A sputtered or ALD film isn't made so, and its structure may differ.", "known_errors": "Against PySCF's r²SCAN with all electrons in 11 small molecules, the gradients at In, Ga and Zn were on average 10 to 12% too small with the usual potentials, and 2 to 4% with semicore ones, which free the next s and p shells. With either they were about 4% too small at O, and 3% too large at H. In four cells of amorphous InGaZnO₄, semicore potentials raised In's by 10%, Ga's by 9% and Zn's by 4%. No value here is corrected for that. In five defects' cells with the usual potentials, a cutoff of 600 eV or four k-points moved an element's in r²SCAN by under 1% on average. No larger cell was tried, and no second code has repeated a film.", "lab_check": "Against seven measured couplings of Zn, Ga and O in crystalline oxides and hydroxides, r²SCAN's median miss was 20%, which misses our bar of 15%, LAK's 20% and HSE06's 18%. r²SCAN's were 20 to 26% too small at three Ga, 43% at the one Zn, and up to 17% too large at three O. With semicore potentials, which we tried afterwards, its median miss was 18%. We found none at In or H, or in a film.", "series": "Quadrupole couplings: added H atoms in amorphous In–Zn oxide (In:Zn = 1:3)", "cell": {"name": "cell 6, site 133", "atoms_with_no_defect": "In18 Zn54 O81", "side_Å": 12.46, "film's_density_g/cm³": 6.03}, "charge": "−1", "hydrogen_is": "a hydroxyl", "atoms_within_4_Å_of_the_defect_or_described_below,_by_their_numbers_in_this_cell,_xyz_in_Å": "H 153: 0.00 0.00 0.00; O 133: -0.16 0.86 -0.42; O 125: -1.22 -1.35 1.14; O 130: 0.62 0.49 2.34; In 3: -2.42 0.79 -0.34; Zn 57: 0.02 1.11 -2.44; In 16: 0.12 2.46 1.12; O 121: 0.71 -2.53 -1.00; Zn 61: -1.44 0.01 2.51; Zn 58: -0.16 -2.85 0.74; Zn 35: 1.74 -1.08 2.13; O 89: -1.91 1.91 1.47; O 87: 3.16 -0.73 0.59; O 88: 1.26 -0.24 -3.07; O 149: -1.92 1.06 -2.55; Zn 29: 3.07 1.20 0.71; Zn 31: 0.31 -1.92 -2.79; O 144: 2.11 2.92 0.49; In 0: 2.72 -2.61 -0.42; O 103: 0.71 2.94 -2.30; O 99: 1.66 -3.05 1.57; Zn 59: -3.06 -1.98 1.12; Zn 51: -4.58 -0.43 -0.97", "about_this_form": ["In r²SCAN this form's highest filled level lies over the conduction edge or within 0.3 eV of it, so in a larger cell the band may take its electrons.", "Its H is bonded as at charge +1, and metals nearby trap the two further electrons. Except in Ga-rich films with no In, such forms nearly always lie over their site's form at +1 in HSE06, even with the Fermi level at the conduction edge.", "The film doesn't go back once this defect is undone, so its changes include a lasting rearrangement."], "nuclei": [{"nucleus": "²H of atom 153", "is": "a hydroxyl's H", "neighbours_(and_how_many_O_each_metal_has)": "nearest O at 0.974 and 2.15 Å; its O has Zn at 2.05 Å (4 O), In at 2.23 Å (6 O), In at 2.27 Å (4 O)", "C_Q_MHz": {"r²SCAN": 0.274, "LAK": 0.274, "HSE06": 0.276}, "η": {"r²SCAN": 0.02, "LAK": 0.02, "HSE06": 0.02}}, {"nucleus": "¹⁷O of atom 133", "is": "a hydroxyl's O", "neighbours_(and_how_many_O_each_metal_has)": "Zn at 2.05 Å (4 O), In at 2.23 Å (6 O), In at 2.27 Å (4 O); H at 0.974 Å", "from_the_defect_Å": 0.97, "in_the_perfect_film": "Zn at 1.97 Å (4 O), In at 2.11 Å (5 O), In at 2.13 Å (5 O)", "moved_from_there_Å": 0.61, "in_the_perfect_film_in_r²SCAN": {"C_Q_MHz": 2.87, "η": 0.64}, "C_Q_MHz": {"r²SCAN": -5.87, "LAK": -6.17, "HSE06": -5.85}, "η": {"r²SCAN": 0.22, "LAK": 0.19, "HSE06": 0.23}}, {"nucleus": "¹¹⁵In of atom 3", "is": "a metal with a share of the trapped electrons", "neighbours": "O at 2.19, 2.27, 2.28 and 2.29 Å; nearest metal Zn at 2.55 Å", "from_the_defect_Å": 2.57, "in_the_perfect_film": "O at 2.09, 2.13, 2.16, 2.19 and 2.31 Å; nearest metal Zn at 2.99 Å", "moved_from_there_Å": 0.99, "s_electrons_gained_in_r²SCAN": 0.15, "in_the_perfect_film_in_r²SCAN": {"C_Q_MHz": -184, "η": 0.89}, "C_Q_MHz": {"r²SCAN": -299, "LAK": -311, "HSE06": -317}, "η": {"r²SCAN": 0.46, "LAK": 0.44, "HSE06": 0.46}}, {"nucleus": "⁶⁷Zn of atom 51", "is": "a metal with a share of the trapped electrons", "neighbours": "O at 1.97, 2.09 and 2.12 Å; nearest metal In at 2.55 Å", "from_the_defect_Å": 4.7, "in_the_perfect_film": "O at 1.95, 1.96, 2.02 and 2.03 Å; nearest metal Zn at 2.94 Å", "moved_from_there_Å": 0.33, "s_electrons_gained_in_r²SCAN": 0.08, "in_the_perfect_film_in_r²SCAN": {"C_Q_MHz": -20.5, "η": 0.82}, "C_Q_MHz": {"r²SCAN": 27.0, "LAK": 27.8, "HSE06": 27.8}, "η": {"r²SCAN": 0.67, "LAK": 0.71, "HSE06": 0.71}}], "other_atoms_within_4_Å": {"columns": "the atom (and its neighbours), its distance from the defect in Å, C_Q in MHz in the perfect film in r²SCAN, the same here in r²SCAN, LAK and HSE06, and η here in r²SCAN", "rows": ["O 125 (Zn3, was InZn3) 2.14 2.06 -3.09 -2.90 -3.21 0.91", "O 130 (InZn3, was Zn3) 2.47 4.61 -2.40 -2.29 -2.48 0.85", "Zn 57 (4 O) 2.68 11.5 16.8 17.4 17.6 0.57", "In 16 (6 O, was 5 O) 2.70 169 -178 -178 -189 0.90", "O 121 (InZn3) 2.81 2.49 2.89 -2.74 3.06 0.99", "Zn 61 (5 O, was 4 O) 2.90 -18.2 27.1 27.7 -27.7 0.97", "Zn 58 (4 O) 2.94 -16.0 -20.1 -20.4 -21.3 0.23", "Zn 35 (4 O) 2.95 -22.6 -21.3 -21.8 -22.3 0.81", "O 89 (In3Zn2, was In3Zn) 3.08 -2.01 -1.40 -1.28 1.43 0.96", "O 87 (InZn3) 3.30 2.86 3.50 3.28 3.64 0.30", "O 88 (InZn3) 3.33 2.16 2.32 2.19 2.40 0.90", "O 149 (InZn3) 3.37 -2.76 1.62 1.58 1.74 0.25", "Zn 29 (4 O) 3.37 37.8 43.4 44.3 43.5 0.35", "Zn 31 (4 O) 3.40 19.4 20.7 21.1 21.1 0.33", "O 144 (InZn3) 3.64 2.10 -2.30 -2.20 -2.46 0.73", "In 0 (6 O) 3.79 231 235 234 249 0.58", "O 103 (Zn4) 3.80 1.66 2.29 2.05 2.42 0.58", "O 99 (In2Zn3, was InZn3) 3.81 -2.36 -2.87 -2.76 -2.87 0.65", "Zn 59 (4 O) 3.81 -22.6 21.9 22.1 22.0 0.20"]}, "run_times": ["r²SCAN ground state, with core levels and field gradients, in VASP, 2 runs (153 to 154 atoms): 536 to 685 s each on 16 vCPUs (Intel Xeon).", "LAK ground state, with core levels and field gradients, in VASP (154 atoms): 792 s on 16 vCPUs (AMD EPYC).", "HSE06 ground state, with core levels and field gradients, in VASP (154 atoms): 2,676 s on 16 vCPUs (AMD EPYC)."]}